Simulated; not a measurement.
{"formula": "LaCo2SiP", "space_group": "I4mm", "property": "band gap", "method": {"name": "HSE06, without phonons or spin–orbit coupling", "program": "dft", "known_error": "In our tests HSE06 closed several narrow gaps, of up to 0.3 eV, and an optical one of 0.75 eV. A zero can also be false where the real crystal has a lower symmetry."}, "notes": ["The run keeps the crystal's symmetry, so it could miss a gap that needs orbitals or charges to order.", "The remaining notes are on the crystal's structure and ground state.", "r²SCAN puts the magnetic metals Cr, Fe and Co too low in energy beside many of their compounds, so one that has been made can seem unstable, most of all where that element is among its competing phases.", "r²SCAN can give a metal moments that are too large, or that the real one lacks, and can choose the wrong order."], "caution": "Some of these results are doubtful; see the notes after them.", "values": {"band_gap_eV": 0.0, "sizes_of_the_largest_moments_within_atomic_spheres_μB": {"Co": 1.22}}, "structure": {"cell": {"a": 3.996, "c": 9.885}, "sites": [["La", "2a", 0, 0, 0], ["Co", "4b", 0, 0.5, 0.2448], ["Si", "2a", 0, 0, 0.3555], ["P", "2a", 0, 0, 0.6404]], "relaxed_in": "r²SCAN", "starting_structure": "a calculated one from the Open Quantum Materials Database"}, "ground_state": {"method": "r²SCAN", "program": "dft", "energy_above_hull_meV_per_atom": 83, "band_gap_eV": 0.0, "magnetic_order": "ferromagnetic"}, "notes_on_the_results": {"notes": ["Neither spin has a gap at the Fermi level in HSE06.", "HSE06's run for the gap ends with other moments than the ground state's: the net moment per formula unit goes from 1.56 to 2.14 μB."]}, "run_times": {"this_property": ["HSE06 single point with band energies (5 atoms, 243 k-points, bands at 8 k-points, spin-polarised): 32 s on 16 vCPUs (AMD EPYC).", "HSE06 single point (5 atoms, 243 k-points, spin-polarised): 22 s on 16 vCPUs (AMD EPYC).", "Together these used 14 vCPU-minutes."]}}